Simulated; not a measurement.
{"subject": "Diffusion of one Cu adatom on W(110) with Si in a quarter of its top layer", "series": ["Adatoms on W(110) with Si in a quarter of its top layer, in which the adatom changes", "Cu adatoms on W(110), with a solute in a quarter of its top layer, in which the solute changes"], "substrate": "The cell has W₆₀Si₄ and one adatom, in 10.95 × 10.95 Å at 109°, and is 22.2 Å high. It was cut from the bcc crystal (a = 3.162 Å in r²SCAN+rVV10), with close-packed rows along x, and its lowest 32 atoms are held. The added element's arrangement is a chosen model, p(2×2), and wasn't compared with others, such as mixed, clustered or misfitted ones. The clean slab was relaxed in each semilocal method, also from one random shake, which found nothing lower by over 0.02 eV. No other reconstruction was tried, whatever the real face does.", "method": {"r²SCAN+rVV10": "Plane-wave PAW in the DFT code, with a cutoff of 450 eV (the middle of a smooth one), 3 × 3 k-points centred on Γ, Gaussian smearing of 0.15 eV extrapolated to zero, and a dipole correction. Sites and saddles were run without spin, unless a test of each found a lower magnetic state. Each site and saddle is converged to 0.03 eV/Å on DFT's own forces, and each saddle's DFT curvature along its path is negative or nearly zero, unless a doubt says otherwise. Forces had an SCF tolerance of 1e-6 eV an atom, which is looser than the default. Each energy had the default, and the program's search for lower electronic states.", "PBEsol": "Converged in the same way at its own lattice constant (-0.2%), with a cutoff of 420 eV. Its points began at r²SCAN+rVV10's, and it had no search of its own for other sites or paths.", "RPBE": "Converged in the same way at its own lattice constant (+1.1%), with a cutoff of 420 eV. Its points began at r²SCAN+rVV10's, and it had no search of its own for other sites or paths.", "search": "The learned potential PET-MAD-S v1.6.0 and then PET-OMat-S v1.0.0, corrected to this case's 26 r²SCAN+rVV10 points, proposed the structures. From 14 unlike places it found 3 sites and traced 8 paths between sites, and 5 exchanges with one surface atom, of which DFT followed the lowest if it came within about 0.6 eV of the hops. Every energy here is DFT's, but which sites a saddle joins, and the stability of each point in other directions, rest on that corrected potential.", "left_out": "The energies have no zero-point or thermal part, and no spin–orbit coupling. The cell is neutral, and the surface has no defects but those named."}, "known_errors": ["No measurement on a strained, capped, alloyed or partly covered metal was compared. Against 87 measured barriers on flat faces, mostly of metals, r²SCAN+rVV10's median error is 26% (0.08 eV), more often too high than too low, which misses our mark of 20%. Between cases that share an adatom or a substrate and differ by over 0.1 eV, it has the right order in 169 of 186 pairs, with a mean error of 47% of the mean difference. The measurements have errors too, and those of different laboratories sometimes differ severalfold. On the 67 that all three have, the median errors are 25% in r²SCAN+rVV10, 26% in PBEsol and 19% in RPBE.", "Against 26 measured adsorption energies of metal atoms, nearly all on metals, r²SCAN+rVV10's median error is 26% (0.53 eV; always guessing the measured median gives 15%), and it binds too strongly in 21. That misses our mark of 10%.", "A harder search from other starts, begun on another potential, was made for 24 random cases of this sort. It changed none of 31 barriers by over 0.03 eV, and 2 more had a value in only one of the searches. Rearranged structures are only met by chance, and it met one over 0.1 eV below the usual search's lowest in 1 of those cases. In one its lowest site was 1.6 eV (20%) higher.", "In 15 random cases on flat metals, two more layers with a finer k-mesh and more vacuum changed barriers by a mean of 0.01 eV (2% of their mean size) and at most 0.03 eV, and adsorption energies by a mean of 0.04 eV (1% or less of their mean size) and at most 0.14 eV. In 1 case the larger cell gave no barrier. In one more the two cells' lowest sites were unlike structures, 2.8 eV apart.", "In 11 random cases on flat metals, a wider cell changed barriers by a mean of 0.01 eV (3% of their mean size) and at most 0.07 eV, and adsorption energies by a mean of 0.04 eV (1% of their mean size) and at most 0.11 eV. In one more the two cells' lowest sites were unlike structures, 1.1 eV apart."], "meanings": "An adsorption energy is from the clean slab and the free atom, and is negative where the atom binds. A barrier for hopping is the highest saddle on the lowest route that was found from the adatom's lowest site to a copy of it, less that site's energy. A structure counts as rearranged, and not as a site, if an atom of the slab has left its place, or if the adatom lies over 2 Å below where it would touch the slab from above (by covalent radii). In an exchange the adatom takes a surface atom's place, and that atom becomes the adatom. Its barrier also counts from the lowest site.", "energies_eV": {"barrier for hopping, in the easiest direction": {"r²SCAN+rVV10": 0.455, "PBEsol": 0.462, "RPBE": 0.405}, "barrier for exchange with a surface atom": {"r²SCAN+rVV10": 0.535, "PBEsol": 0.544, "RPBE": 0.487}, "adsorption energy": {"r²SCAN+rVV10": -3.857, "PBEsol": -3.854, "RPBE": -2.996}}, "agreement_between_methods": ["The barrier for hopping spans 0.057 eV among these 3 methods, or 13% of their mean size.", "The adsorption energy spans 0.861 eV among these 3 methods, or 24% of their mean size.", "Of the easiest hop and exchange, the easiest hop is lower in r²SCAN+rVV10, PBEsol and RPBE.", "They agree on the sign of each energy that more than one of them gives."], "rates_per_second": {"about": "At 25, 100, 250 and 400 °C, for crossing one copy of that saddle from the site that its barrier counts from, by transition-state theory with no tunnelling or recrossing. Every method takes r²SCAN+rVV10's prefactors, which treat the adatom alone, on a held slab, as a quantum harmonic oscillator. The prefactors haven't been checked against measurements, and an error of 0.1 eV in a barrier changes a rate 49-fold at 25 °C and 5.6-fold at 400 °C.", "hopping, in the easiest direction": {"prefactor": "2.2e12, 2.2e12, 2.2e12, 2.2e12 (from vibrations of 2.4, 4.1 and 5.2 THz at the site, and 4.1 and 5.9 THz across the saddle)", "r²SCAN+rVV10": "4.4e4, 1.6e6, 9.0e7, 8.5e8", "PBEsol": "3.4e4, 1.3e6, 7.7e7, 7.6e8", "RPBE": "3.1e5, 7.4e6, 2.7e8, 2.0e9", "fastest_over_slowest": "9.2, 5.9, 3.5, 2.7"}, "exchange with a surface atom": {"prefactor": "2.2e12, 2.2e12, 2.2e12, 2.2e12 (assumed to be that for hopping in the easiest direction, so these rates may be tenfold off or more)", "r²SCAN+rVV10": "2.0e3, 1.3e5, 1.5e7, 2.2e8", "PBEsol": "1.4e3, 9.8e4, 1.3e7, 1.8e8", "RPBE": "1.3e4, 5.8e5, 4.4e7, 4.9e8", "fastest_over_slowest": "9.2, 5.9, 3.5, 2.7"}}, "routes_in_r²SCAN+rVV10": {"barrier for hopping, in the easiest direction": "Routes of this height span the whole plane. On the corrected potential one of them has 3 moves, of 2.5, 0.9 and 2.3 Å, and advances by (-5.5, 0.0) Å.", "barrier for exchange with a surface atom": "On the corrected potential the Si atom that is pushed out ends 2.7 Å from where the adatom was."}, "sites_and_saddles_in_r²SCAN+rVV10": {"lowest site": {"place": "0.2 Å from a long bridge (the lattice's own site)", "nearest_neighbours_A": "1 Si at 2.29, 1 W at 2.54, 2 W at 2.71", "height_over_the_clean_slab's_outermost_atom_A": 1.54, "most_displaced_atom_of_the_slab": "Si, by 0.27 Å", "adatom's_Bader_charge_e": -0.29, "adatom's_Hirshfeld_moment_muB": 0.0, "change_in_the_work_function_eV": -0.11, "atoms_around_the_adatom_A": "Cu 0.00 0.00 0.00; Si -0.94 -1.32 -1.61; W 1.13 1.60 -1.61; W 1.93 -1.07 -1.57; W -1.65 1.47 -1.57; W 0.14 0.20 -3.74; W 0.13 -3.76 -1.60; W -3.59 -1.13 -1.60"}, "saddle of the hop": {"energy_over_the_lowest_site_eV": 0.455, "place": "0.2 Å from a short bridge", "nearest_neighbours_A": "1 Si at 2.24, 1 W at 2.43", "height_over_the_clean_slab's_outermost_atom_A": 1.71, "most_displaced_atom_of_the_slab": "Si, by 0.20 Å", "adatom's_Bader_charge_e": -0.24, "adatom's_Hirshfeld_moment_muB": 0.0, "change_in_the_work_function_eV": -0.17, "adatom's_rough_share_of_the_motion_along_the_path": 0.96, "atoms_around_the_adatom_A": "Cu 0.00 0.00 0.00; Si -1.29 0.04 -1.83; W 1.67 0.08 -1.76; W -0.23 -2.51 -1.74; W 0.69 2.62 -1.77; W -2.06 2.65 -1.76; W 2.53 -2.52 -1.79; W 0.65 -1.21 -3.89; W -0.21 1.34 -3.91"}, "saddle of the exchange": {"energy_over_the_lowest_site_eV": 0.535, "nearest_neighbours_A": "1 Si at 2.17, 1 W at 2.53, 1 W at 2.57, 1 W at 2.58", "height_over_the_clean_slab's_outermost_atom_A": 0.87, "most_displaced_atom_of_the_slab": "Si, by 1.42 Å, with its neighbours 1 Cu at 2.17, 1 W at 2.43, 2 W at 2.51 Å", "adatom's_Bader_charge_e": -0.42, "adatom's_Hirshfeld_moment_muB": 0.0, "change_in_the_work_function_eV": 0.07, "adatom's_rough_share_of_the_motion_along_the_path": 0.68, "atoms_around_the_adatom_A": "Cu 0.00 0.00 0.00; Si 1.26 1.77 -0.07; W -1.36 -1.92 -0.95; W -2.28 0.73 -0.94; W 1.45 -1.91 -0.94; W -0.34 -0.48 -3.02; W -0.33 3.53 -0.90; W 3.44 0.87 -0.90; W 2.35 -0.44 -3.04; W -1.20 2.07 -3.04; W 1.50 2.12 -3.01"}, "end of the exchange": {"nearest_neighbours_A": "1 Si at 2.21, 1 W at 2.51, 2 W at 2.65, 1 W at 2.83, 1 W at 2.88, 2 W at 2.98", "height_over_the_clean_slab's_outermost_atom_A": -0.07, "most_displaced_atom_of_the_slab": "Si, by 1.88 Å, with its neighbours 1 Cu at 2.21, 1 W at 2.47, 2 W at 2.57 Å", "place": "in the place of the atom that it pushed out", "adatom's_Bader_charge_e": -0.45, "adatom's_Hirshfeld_moment_muB": 0.0, "change_in_the_work_function_eV": -0.01, "atoms_around_the_adatom_A": "Cu 0.00 0.00 0.00; Si 1.01 1.42 1.36; W -0.72 -1.02 -2.17; W 1.12 -2.41 0.00; W -2.64 0.25 0.00; W -1.63 -2.31 -0.04; W 1.14 1.62 -2.09; W -0.64 2.91 0.06; W 2.96 0.37 0.06; W 1.98 -0.95 -2.09; W -1.55 1.55 -2.09; W 2.20 3.11 0.02; W 0.25 -3.60 -2.13; W -3.48 -0.96 -2.13"}}, "clean_surface": {"work_function_eV": {"r²SCAN+rVV10": 4.8, "PBEsol": 4.79, "RPBE": 4.53}, "top_layer's_d_band_centre_from_the_Fermi_level_eV": {"r²SCAN+rVV10": {"W": -0.06}}}, "free_atom": {"moment_muB": {"r²SCAN+rVV10": 1.0, "PBEsol": 1.0, "RPBE": 1.0}}, "run_times": ["r²SCAN+rVV10 relaxation of a bulk metal in the DFT code (1 atoms): 9 s on 8 vCPUs (AMD EPYC).", "r²SCAN+rVV10 relaxation of a clean slab (64 atoms): 349 s on 16 vCPUs (AMD EPYC).", "search for sites and paths on the learned potential PET-MAD-S v1.6.0 (65 atoms): 266 s on 8 vCPUs (AMD EPYC).", "r²SCAN+rVV10 single points that steer the search in the DFT code, 5 runs (65 atoms): 79 to 217 s each on 16 vCPUs (Intel Xeon).", "search for sites and paths on the learned potential PET-OMat-S v1.0.0, corrected to the DFT points so far, 3 runs (65 atoms): 255 to 324 s each on 8 vCPUs (AMD EPYC, Intel Xeon).", "r²SCAN+rVV10 points that settle a minimum, and its search for lower states, in the DFT code, 2 runs (65 atoms): 437 to 478 s each on 16 vCPUs (AMD EPYC).", "r²SCAN+rVV10 points that settle a saddle, and its search for lower states, in the DFT code, 3 runs (65 atoms): 675 to 926 s each on 16 vCPUs (Intel Xeon).", "r²SCAN+rVV10 single point of a clean slab, with the search for lower states, in the DFT code (64 atoms): 368 s on 16 vCPUs (AMD EPYC).", "r²SCAN+rVV10 states of a free atom in the DFT code (1 atoms): 31 s on 8 vCPUs (AMD EPYC).", "r²SCAN+rVV10 single points for the adatom's vibrations in the DFT code, 2 runs (65 atoms): 187 to 531 s each on 16 vCPUs (AMD EPYC, Intel Xeon).", "PBEsol relaxation of a bulk metal in the DFT code (1 atoms): 8 s on 8 vCPUs (AMD EPYC).", "PBEsol relaxation of a clean slab, 2 runs (64 atoms): 54 to 371 s each on 16 vCPUs (AMD EPYC, Intel Xeon).", "PBEsol single point of a clean slab, with the search for lower states, in the DFT code (64 atoms): 468 s on 16 vCPUs (Intel Xeon).", "PBEsol states of a free atom in the DFT code (1 atoms): 11 s on 8 vCPUs (AMD EPYC).", "PBEsol points that settle a minimum, and its search for lower states, in the DFT code (65 atoms): 265 s on 16 vCPUs (Intel Xeon).", "PBEsol points that settle a saddle, and its search for lower states, in the DFT code, 3 runs (65 atoms): 187 to 214 s each on 16 vCPUs (AMD EPYC).", "RPBE relaxation of a bulk metal in the DFT code (1 atoms): 7 s on 8 vCPUs (AMD EPYC).", "RPBE relaxation of a clean slab, 2 runs (64 atoms): 58 to 316 s each on 16 vCPUs (Intel Xeon).", "RPBE single point of a clean slab, with the search for lower states, in the DFT code (64 atoms): 621 s on 16 vCPUs (Intel Xeon).", "RPBE states of a free atom in the DFT code (1 atoms): 11 s on 8 vCPUs (AMD EPYC).", "RPBE points that settle a minimum, and its search for lower states, in the DFT code (65 atoms): 791 s on 16 vCPUs (Intel Xeon).", "RPBE points that settle a saddle, and its search for lower states, in the DFT code, 3 runs (65 atoms): 202 to 1,061 s each on 16 vCPUs (AMD EPYC, Intel Xeon)."]}